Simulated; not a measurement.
{"formula": "CdBeS2", "space_group": "Pmc2_1", "property": "lattice thermal conductivity", "of": {"temperature_K": 600}, "method": {"name": "the phonons' Boltzmann equation with three-phonon, four-phonon and isotope scattering, and wave-like tunnelling between branches, on forces from r²SCAN", "program": "The DFT code, phono3py 4.13 and FourPhonon 1.3, with our own scripts for the force constants", "known_error": "In our test of r²SCAN near 300 K on 44 crystals that are bonded in three dimensions, it lay typically 13% above single crystals' measured values and 50% above polycrystals', and one in ten was off by a factor of 2."}, "notes": ["Cd and Be are ordered here on sites with like surroundings, over which a real sample may mix them at random. The conductivity is the ordered model's. Scattering by disorder is left out, so the disordered alloy's may be several times lower, above all where it mixes unlike masses.", "The conductivity is a mean over directions, for the perfect lattice as it is at 0 K, whether or not that survives to this temperature.", "The force constants were fitted to the forces in 178 randomly displaced supercells, with Born charges found by perturbation theory with r²SCAN.", "The strongest bonds set the cubic forces' share, which says little of a loosely held atom.", "The carriers' medians are weighted by the heat that each mode carries, and that of the free path needn't be the product of the other two. These medians follow whichever modes still carry the heat, so more scattering can raise them.", "Branches are counted from the lowest at each wavevector.", "The phonons' mesh has 1,377 wavevectors, and a listed mode's share of the heat is that of all its equivalent wavevectors together. The modes nearest Γ also stand for the longer waves that the mesh misses, so their shares, and those of the lowest frequencies, depend on the mesh. The four-phonon rates are sampled at random, so the lifetime and share of a mode that is scattered mostly that way can be far off.", "Tunnelling between branches is in the conductivity, and is left out of the shares of the heat and of the medians.", "An element's sites are numbered in the order in which the structure lists them.", "Wavevectors q are in the reciprocal axes of the conventional cell.", "The remaining notes are on the crystal's structure and ground state.", "The gap in r²SCAN is typically 20 to 30% too narrow, by our tests."], "structure": {"cell": {"a": 3.695, "b": 6.698, "c": 6.224}, "sites": [["Cd", "2a", 0, 0.1755, 0], ["Be", "2b", 0.5, 0.3453, 0.4942], ["S", "2a", 0, 0.193, 0.4058], ["S", "2b", 0.5, 0.3787, 0.8335]], "relaxed_in": "r²SCAN", "starting_structure": "a calculated one from the Alexandria database"}, "values": {"conductivity_W_per_m_K": 4.8, "conductivity_by_axis_W_per_m_K": {"a": 6.0, "b": 4.0, "c": 4.3}, "isotopically_pure_conductivity_W_per_m_K": 4.8, "conductivity_in_100_nm_grains_W_per_m_K": 2.8, "conductivity_by_axis_within_one_100_nm_grain_W_per_m_K": {"a": 4.2, "b": 2.0, "c": 2.1}, "frequency_below_which_heat_is_carried_in_100_nm_grains_cm-1": {"50%": 62, "90%": 233}, "percent_of_heat_by_the_lowest_three_branches_in_100_nm_grains": 57, "lattice_thermal_diffusivity_mm2_per_s": 2.3, "isochoric_heat_capacity_MJ_per_m3_K": 2.06, "heat_carriers": {"median_free_path_nm": 69, "median_speed_km_per_s": 2.6, "median_lifetime_ps": 27, "percent_of_heat_capacity_that_carries_half_the_heat": 0.51}, "frequency_below_which_heat_is_carried_cm-1": {"50%": 43, "90%": 180}, "percent_of_heat_by_frequency_cm-1": {"0 to 25": 16, "25 to 50": 45, "50 to 75": 16, "75 to 100": 6, "100 to 125": 1, "125 to 150": 3, "150 to 175": 3, "175 to 200": 2, "200 to 225": 2, "225 to 250": 2, "over 250": 5}, "percent_of_heat_by_branch": {"1": 25, "2": 25, "3": 24, "4": 4, "5": 4, "6": 2, "7 to 24": 17}, "modes_that_carry_the_most_heat": [{"branch": 3, "at": "q = (0, 1/9, 0)", "equivalent_wavevectors": 2, "frequency_cm-1": 31, "speed_km_per_s": 5.5, "lifetime_ps": 75, "percent_of_heat": 3.5}, {"branch": 3, "at": "q = (1/17, 0, 1/9)", "equivalent_wavevectors": 4, "frequency_cm-1": 40, "speed_km_per_s": 4.7, "lifetime_ps": 52, "percent_of_heat": 3.2}, {"branch": 3, "at": "q = (0, 1/9, 1/9)", "equivalent_wavevectors": 4, "frequency_cm-1": 45, "speed_km_per_s": 5.2, "lifetime_ps": 38, "percent_of_heat": 2.8}, {"branch": 3, "at": "q = (1/17, 1/9, 1/9)", "equivalent_wavevectors": 8, "frequency_cm-1": 50, "speed_km_per_s": 4.4, "lifetime_ps": 27, "percent_of_heat": 2.5}, {"branch": 1, "at": "q = (0, 0, 1/9)", "equivalent_wavevectors": 2, "frequency_cm-1": 15, "speed_km_per_s": 2.4, "lifetime_ps": 250, "percent_of_heat": 2.5}, {"branch": 3, "at": "q = (1/17, 0, 0)", "equivalent_wavevectors": 2, "frequency_cm-1": 27, "speed_km_per_s": 4.8, "lifetime_ps": 72, "percent_of_heat": 2.4}, {"branch": 3, "at": "q = (1/17, 1/9, 0)", "equivalent_wavevectors": 4, "frequency_cm-1": 39, "speed_km_per_s": 4.7, "lifetime_ps": 41, "percent_of_heat": 2.4}, {"branch": 3, "at": "q = (0, 0, 1/9)", "equivalent_wavevectors": 2, "frequency_cm-1": 36, "speed_km_per_s": 5.7, "lifetime_ps": 39, "percent_of_heat": 2.1}], "heat_capacity_weighted_anharmonic_linewidth_percent_of_frequency": 3.0, "cubic_forces_at_classical_thermal_displacements_percent_of_harmonic": 27, "four_phonon_percent_of_heat_carrying_phonons_scattering": 17, "tunnelling_percent_of_conductivity": 3}, "ground_state": {"method": "r²SCAN", "program": "dft", "energy_above_hull_meV_per_atom": 63, "magnetic_order": "none"}, "notes_on_the_results": {"notes": ["The conductivity would be 23% higher without four-phonon scattering, and 1% lower in the relaxation-time approximation.", "Our own correction for the longest sound waves, which phono3py's mesh samples poorly, gives 15% of the conductivity.", "The grains' walls are taken to scatter every phonon. The conductivity in grains includes 0.15 W/(m K) of tunnelling, which was calculated again with the walls' scattering added to the modes' widths. The values by axis within one grain include tunnelling.", "Tunnelling isn't calculated again for the mean values without four-phonon scattering and with one isotope of each element, but is held at 0.15 W/(m K).", "By the fitted force constants, the lowest optical mode at Γ is 53 cm⁻¹, moving the atoms mostly along a, with 87% of its kinetic energy on Cd and 13% on S (13% on S2); and the lowest mode of the waves that double the cell, at q = (0, 1/2, 0), is 39 cm⁻¹, moving the atoms mostly along a, with 69% of its kinetic energy on Cd and 27% on S (15% on S2 and 12% on S1). Under 40 cm⁻¹ the fit can be off by tens of cm⁻¹, and can hide a weak instability. A mode can be low because its atoms are heavy, so these shares needn't show which atom is held most loosely.", "A separate calculation of its harmonic spectrum, by frozen waves, found no imaginary mode at its own wavevectors."]}, "run_times": {"this_property": ["Drawing of randomly displaced supercells: 2 s on 4 vCPUs (AMD EPYC).", "r²SCAN single point, 100 runs: from 12 s (24 atoms, 15 k-points) to 25 s (40 atoms, 2×2×2 k-mesh) on 4 vCPUs (AMD EPYC), summing to 30 min.", "r²SCAN single point, 82 runs: from 5 s (40 atoms, 9 k-points) to 18 s (40 atoms, 3×3×3 k-mesh) on 16 vCPUs, summing to 13 min.", "r²SCAN DFPT permittivity and Born charges with their ground state (8 atoms, 90 k-points, further k-points of its own for the field's response): 9 s on 16 vCPUs (AMD EPYC).", "phono3py and FourPhonon, phonon Boltzmann transport with three-phonon scattering and randomly sampled four-phonon processes, after a fit of force constants to given forces (8 atoms, 1,377 three-phonon q-points): 5.0 min on 16 vCPUs (AMD EPYC).", "Together these used 6.7 vCPU-hours."]}}